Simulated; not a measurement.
{"formula": "KZn2AcF8", "space_group": "I-4", "property": "refractive index and optical absorption", "method": {"name": "r²SCAN by independent particles, moved to HSE06's gap, without excitons, local fields, phonons or spin–orbit coupling", "program": "dft", "known_error": "In our tests on 54 crystals with direct gaps over 1.2 eV, it missed the refractive index measured below the gap by 3% on average, while Abbe numbers were about a quarter too high, and absorption near the edge was often only half the measured."}, "notes": ["The onsets rest on HSE06's gap, which is too narrow in such halides, and leave out excitons, which lower a real edge and so take back part of that error. In our tests on five, that gap lay from 1.5 eV under the measured edge of absorption to 0.3 above it.", "The remaining notes are on the crystal's structure and ground state.", "The gap of a halide in r²SCAN is typically 25 to 35% too narrow, by our tests."], "caution": "Some of these results are doubtful; see the notes after them.", "values": {"refractive_index_at_long_wavelengths": 1.47, "electronic_permittivity": 2.15, "refractive_index_at_589_nm": 1.47, "birefringence_at_long_wavelengths": 0.003, "birefringence_at_589_nm": 0.004, "abbe_number": 95, "onset_of_direct_absorption_at_1_per_μm_eV": 7.73, "onset_above_band_gap_eV": 0.14, "onset_of_direct_absorption_at_10_per_μm_eV": 8.6, "direct_absorption_at_589_nm_per_μm": 0, "efficiency_of_an_ideal_solar_cell_0.5_μm_thick_by_direct_absorption_percent": 0.0}, "structure": {"cell": {"a": 5.568, "c": 12.045}, "sites": [["K", "2a", 0, 0, 0], ["Zn", "2b", 0, 0, 0.5], ["Zn", "2c", 0, 0.5, 0.25], ["Ac", "2d", 0, 0.5, 0.75], ["F", "8g", 0.1444, 0.2447, 0.5901], ["F", "8g", 0.1634, 0.7528, 0.1735]], "relaxed_in": "r²SCAN", "starting_structure": "a calculated one from the Alexandria database"}, "ground_state": {"method": "r²SCAN", "program": "dft", "energy_above_hull_meV_per_atom": 74, "magnetic_order": "none"}, "notes_on_the_results": {"notes": ["Every transition is moved up by 1.72 eV, which makes the least direct gap 7.59 eV, as in HSE06. That is also its band gap.", "The transition across r²SCAN's least direct gap, at Γ, is weak: its Kane energy 2|p|²/m is 0.44 eV, as a mean over polarisations (0.00 across c and 1.3 along c). The first transition at that point whose mean Kane energy is 1 eV or more lies 0.22 eV higher.", "Some polarisation reaches 1 per μm at 7.64 eV, and at 7.81 eV all of them do, a spread of 0.18 eV. By axis, it is first reached at 7.81 eV across c and 7.64 eV along c.", "Up to 15 eV, the mean ε₂, smoothed by 0.1 eV, has peaks of 0.92 at 10.1 eV and 2.5 at 13.6 eV.", "Spin–orbit coupling, which is left out, narrows the least direct gap by 0.07 eV, and may move the onsets by as much."]}, "run_times": {"this_property": ["HSE06 single point with band energies (12 atoms, 32 k-points, bands at 2 k-points): 27 s on 16 vCPUs (Intel Xeon).", "r²SCAN single point with independent-particle optics, 2 runs (12 atoms, 5×5×5 k-mesh): 56 s (1 k-point for the optics, 39 empty bands) and 4.1 min (54 empty bands, k·p interpolation between the k-points) on 4 vCPUs (Intel Xeon).", "Together these used 27 vCPU-minutes."]}}